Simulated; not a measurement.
{"formula": "Ca2Ir2InAl3", "space_group": "Cm", "property": "electric field gradients and quadrupole couplings", "method": {"name": "r²SCAN", "program": "dft", "known_error": "These runs use's own PAW data, which differ from the ground state's."}, "notes": ["The gradients are for atoms at rest. Vzz is the tensor's principal value of largest size. A coupling is the size of eQVzz/h, for the isotope's tabulated quadrupole moment Q (Stone, IAEA, INDC(NDS)-0833, 2021). A site's number counts its element's sites in the structure's order.", "Spin–orbit coupling is left out, which can move the gradients at and beside Ir and In. In our tests it moved some heavy elements' by next to nothing, and Bi's in Bi₂Se₃ by over half."], "caution": "Some of these results are doubtful; see the notes after them.", "structure": {"cell": {"a": 10.646, "b": 4.207, "c": 7.351, "beta": 90.2}, "sites": [["Ca", "2a", 0, 0, 0], ["Ca", "2a", 0.117, 0, 0.4883], ["Ir", "2a", 0.2693, 0, 0.9893], ["Ir", "2a", 0.8347, 0, 0.4733], ["In", "2a", 0.416, 0, 0.6865], ["Al", "2a", 0.3754, 0, 0.2943], ["Al", "2a", 0.7275, 0, 0.1712], ["Al", "2a", 0.7274, 0, 0.7932]], "relaxed_in": "r²SCAN", "starting_structure": "a calculated one from the Open Quantum Materials Database"}, "values": {"sites": {"Ca1": {"Vzz_1e21_V_per_m2": -4.24, "asymmetry": 0.59, "isotope": "43Ca", "quadrupole_coupling_size_MHz": 4.19, "highest_NQR_line_MHz": 0.864}, "Ca2": {"Vzz_1e21_V_per_m2": -3.73, "asymmetry": 0.91, "isotope": "43Ca", "quadrupole_coupling_size_MHz": 3.68, "highest_NQR_line_MHz": 0.718}, "Ir1": {"Vzz_1e21_V_per_m2": 15.7, "asymmetry": 0.33, "Vzz_axis": "along a", "isotope": "191Ir", "quadrupole_coupling_size_MHz": 310, "highest_NQR_line_MHz": 158}, "Ir2": {"Vzz_1e21_V_per_m2": 11.2, "asymmetry": 0.37, "Vzz_axis": "at 68° to its shortest bond (to Al)", "isotope": "191Ir", "quadrupole_coupling_size_MHz": 222, "highest_NQR_line_MHz": 113}, "In": {"Vzz_1e21_V_per_m2": 9.38, "asymmetry": 0.36, "isotope": "115In", "quadrupole_coupling_size_MHz": 175, "highest_NQR_line_MHz": 28.9}, "Al1": {"Vzz_1e21_V_per_m2": 3.92, "asymmetry": 0.04, "isotope": "27Al", "quadrupole_coupling_size_MHz": 13.9, "highest_NQR_line_MHz": 4.17}, "Al2": {"Vzz_1e21_V_per_m2": 4.03, "asymmetry": 0.09, "isotope": "27Al", "quadrupole_coupling_size_MHz": 14.3, "highest_NQR_line_MHz": 4.28}, "Al3": {"Vzz_1e21_V_per_m2": 3.39, "asymmetry": 0.13, "isotope": "27Al", "quadrupole_coupling_size_MHz": 12.0, "highest_NQR_line_MHz": 3.59}}}, "ground_state": {"method": "r²SCAN", "program": "dft", "energy_above_hull_meV_per_atom": 101, "magnetic_order": "none"}, "notes_on_the_results": {"notes": ["By Löwdin's projections in the DFT code, Ir1's d orbitals hold 8.29 electrons, and dxy + dx²−y² − (dxz + dyz)/2 − dz² is −0.09, with z along the axis of Vzz; Ir2's d orbitals hold 8.29 electrons, and dxy + dx²−y² − (dxz + dyz)/2 − dz² is −0.09, with z along the axis of Vzz. These counts move charge from anions to cations, so they compare only between sites with like neighbours, and to about 0.03 electron. A positive imbalance makes Vzz more positive, but uneven p orbitals, which aren't counted, often outweigh it.", "The gradient at Ir1 and Ir2 is less sure than the known error says.", "At Ca1, Ca2, In, Al1, Al2 and Al3, a coarser mesh of k-points may change the gradient by up to a quarter, or by 0.04 × 10²¹ V/m² where it is small.", "Where the asymmetry is near 1, Vzz's sign and axis say little."]}, "run_times": {"this_property": ["r²SCAN single point with electric field gradients (8 atoms, 2,520 k-points): 3.0 min on 4 vCPUs (Intel Xeon).", "r²SCAN single point with electric field gradients on a coarser k-mesh as a check (8 atoms, 1,296 k-points): 2.4 min on 4 vCPUs (Intel Xeon).", "r²SCAN single point (8 atoms, 540 k-points): 52 s on 16 vCPUs (Intel Xeon).", "Together these used 36 vCPU-minutes."]}}